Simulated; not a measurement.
{"formula": "Pt3SnBi2", "space_group": "Cmcm", "property": "plasma frequency and Fermi velocity", "method": {"name": "r²SCAN", "program": "The DFT code and BoltzTraP2 26.3.1", "known_error": "In our tests on 28 metals, its plasma frequencies missed the measured ones by 13% in the median and were mostly too high, most of all in the magnets Fe and FeSn, at 1.7 and 2.6 times the measured."}, "notes": ["BoltzTraP2 interpolated the bands from 2398 irreducible k-points. The sums over the Fermi surface are at 300 K, without spin–orbit coupling. The plasma frequency is Drude's, unscreened. All electrons are taken to have one mean free path λ, which isn't calculated. Correlations that make electrons heavier are left out."], "values": {"plasma_frequency_eV": 4.81, "rms_fermi_velocity_1e5_m_per_s": 6.85, "resistivity_times_mean_free_path_1e-16_ohm_m2": 15.5, "lowest_plasma_frequency_eV": 4.74, "highest_plasma_frequency_eV": 4.87, "resistivity_times_mean_free_path_along_best_axis_1e-16_ohm_m2": 14.9, "resistivity_times_mean_free_path_along_worst_axis_1e-16_ohm_m2": 16.1}, "structure": {"cell": {"a": 12.929, "b": 7.416, "c": 5.543}, "sites": [["Pt", "4a", 0, 0, 0], ["Pt", "8e", 0.3455, 0, 0], ["Sn", "4c", 0, 0.3291, 0.25], ["Bi", "8g", 0.1686, 0.835, 0.25]], "relaxed_in": "r²SCAN", "starting_structure": "a calculated one from the Alexandria database"}, "ground_state": {"method": "r²SCAN", "program": "dft", "energy_above_hull_meV_per_atom": 16, "magnetic_order": "none"}, "notes_on_the_results": {"notes": ["The plasma frequency is 4.87 eV along c, 4.81 along a and 4.74 along b, with a root mean square of 4.81. On their own k-mesh, these sums have 0.42 states per eV and atom at the Fermi level.", "The resistivity times λ is 14.9 × 10⁻¹⁶ Ω m² along c, 15.6 along a and 16.1 along b, with a harmonic mean of 15.5."]}, "run_times": {"this_property": ["r²SCAN single point with band energies, 11 runs (12 atoms, 189 k-points): from 10 s (bands at 56 k-points) to 47 s (bands at 930 k-points) on 16 vCPUs (AMD EPYC), summing to 5.8 min.", "BoltzTraP2, band interpolation and Boltzmann transport, 5 runs (12 atoms, 7 bands): from 5 s (56 irreducible k-points) to 38 s (2,398 irreducible k-points) on 4 vCPUs (AMD EPYC), summing to 68 s.", "Together these used 97 vCPU-minutes."]}}